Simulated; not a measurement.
{"formula": "Ba2YbNbO6", "space_group": "Fm-3m", "property": "band gap and magnetic moments under pressure", "method": {"name": "r²SCAN, from cells of slightly less and more volume with the shape and atoms relaxed, at 0 K", "program": "dft", "known_error": "In our tests of r²SCAN on nine mostly stiff crystals without moments, the gap's dE/d ln V was on average 1.0 eV from the measured one and its dE/dP 7 meV per GPa, though a soft crystal's error per GPa can be many times that, and those tests say nothing of a magnet's slopes."}, "notes": ["The slopes leave out spin–orbit coupling, which can change them.", "The remaining notes are on the crystal's structure and ground state.", "r²SCAN binds trivalent Yb too weakly, by about 0.6 eV for each Yb atom beyond its usual error, and divalent YbCl₂ by 0.4, in our tests against measurement. It also puts Yb's filled 4f levels too high, which narrows the gap of a compound of divalent Yb or closes it.", "Beside the open 4f shell of trivalent Ce, Eu or Yb, the gap in r²SCAN usually opens at the 4f levels, and was 4 to 8 times too narrow in our tests on five oxides.", "With spin–orbit coupling a gap in r²SCAN is usually too narrow, so it needn't be nearer the real one than the gap without.", "r²SCAN can choose the wrong magnetic order, or give one to a crystal that really has none."], "caution": "Some of these results are doubtful; see the notes after them.", "values": {"gap_slope_with_pressure_meV_per_GPa": 6.7, "gap_slope_with_log_volume_eV": -1.01, "least_direct_gap_slope_with_log_volume_eV": -1.06, "log_moment_slope_with_log_volume": 0.01, "hydrostatic_bulk_modulus_GPa": 151}, "structure": {"cell": {"a": 8.4}, "sites": [["Ba", "8c", 0.25, 0.25, 0.25], ["Yb", "4a", 0, 0, 0], ["Nb", "4b", 0.5, 0.5, 0.5], ["O", "24e", 0.2624, 0, 0]], "relaxed_in": "r²SCAN", "starting_structure": "a calculated one from the Materials Project"}, "ground_state": {"method": "r²SCAN", "program": "dft", "energy_above_hull_meV_per_atom": 0, "band_gap_eV": 0.89, "band_gap_with_spin_orbit_eV": 0.68, "magnetic_order": "ferromagnetic", "kind_of_order_is_decided_in_this_method": false}, "notes_on_the_results": {"notes": ["With 2% less and more volume (steps of 0.02 in ln V), and the shape and atoms relaxed, in the same magnetic order, the pressure changes by +3.17 and −2.89 GPa, which is a bulk modulus of 151 GPa.", "The r²SCAN gap changes by +18 meV when squeezed and by −23 meV when stretched, so dE/d ln V is −1.01 eV and dE/dP is 6.7 meV per GPa.", "The least direct gap changes by +19 meV when squeezed and by −23 meV when stretched, so its dE/d ln V is −1.06 eV and its dE/dP is 7.0 meV per GPa.", "The integral of the spin density's size, which is 0.10 μB per atom, changes by −0.01% when squeezed and by +0.03% when stretched, so d ln m/d ln V is 0.01. The net moment doesn't change.", "Its elastic constants didn't settle whether the structure is mechanically stable, and these results are for it with its symmetry kept.", "The remaining notes are on the crystal's structure and ground state.", "A distortion to a lower symmetry strains the crystal by up to 0.2%, which is averaged out in the structure that is given."]}, "run_times": {"this_property": ["r²SCAN relaxation in a fixed cell, 6 runs (10 atoms, 7×7×7 k-mesh, spin-polarised): from 25 s (1 step) to 2.2 min (4 steps) on 16 vCPUs (AMD EPYC), summing to 5.6 min.", "r²SCAN single point with band energies, 3 runs (10 atoms, 7×7×7 k-mesh, bands at 37 k-points, spin-polarised): 17 to 20 s each on 16 vCPUs (AMD EPYC), summing to 57 s.", "Together these used 1.7 vCPU-hours."]}}